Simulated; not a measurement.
{"formula": "InMoO4", "space_group": "P-3m1", "property": "band gap under pressure", "method": {"name": "r²SCAN+U (U = 2.7 eV on Mo), from cells of slightly less and more volume with the shape and atoms relaxed, at 0 K", "program": "dft", "known_error": "In our tests of r²SCAN on nine mostly stiff crystals without moments, the gap's dE/d ln V was on average 1.0 eV from the measured one and its dE/dP 7 meV per GPa, though a soft crystal's error per GPa can be many times that."}, "notes": ["The remaining notes are on the crystal's structure and ground state.", "In our tests on oxides, the gap in r²SCAN with a U missed measured ones by 0.5 eV on average, and was about as often too wide as too narrow."], "caution": "The crystal's structure or ground state is in some doubt; see the notes after the results.", "values": {"gap_slope_with_pressure_meV_per_GPa": -268, "gap_slope_with_log_volume_eV": 9.14, "least_direct_gap_slope_with_log_volume_eV": 8.7, "hydrostatic_bulk_modulus_GPa": 34.1}, "structure": {"cell": {"a": 5.861, "c": 7.31}, "sites": [["In", "1a", 0, 0, 0], ["In", "1b", 0, 0, 0.5], ["Mo", "2d", "1/3", "2/3", 0.2462], ["O", "2d", "1/3", "2/3", 1.0111], ["O", "6i", 0.1665, 0.8335, 0.3221]], "relaxed_in": "r²SCAN+U (U = 2.7 eV on Mo)", "starting_structure": "a calculated one from the Open Quantum Materials Database"}, "ground_state": {"method": "r²SCAN+U", "program": "dft", "energy_above_hull_meV_per_atom": 157, "band_gap_eV": 3.42, "magnetic_order": "none"}, "notes_on_the_results": {"notes": ["With 2% less and more volume (steps of 0.02 in ln V), and the shape and atoms relaxed, the pressure changes by +0.75 and −0.62 GPa, which is a bulk modulus of 34.1 GPa. Each 1% of volume changes a by 0.13% and c by 0.73%.", "The r²SCAN+U gap changes by −182 meV when squeezed and by +183 meV when stretched, so dE/d ln V is 9.14 eV and dE/dP is −268.2 meV per GPa.", "The least direct gap changes by −173 meV when squeezed and by +175 meV when stretched, so its dE/d ln V is 8.70 eV and its dE/dP is −255.4 meV per GPa.", "The remaining notes are on the crystal's structure and ground state.", "Another structure of this formula, one from Alexandria in space group Cmmm, lies 149 meV per atom below the crystal."]}, "run_times": {"this_property": ["r²SCAN+U relaxation in a fixed cell, 5 runs (12 atoms, 240 k-points): from 7 s (1 step) to 16 s (5 steps) on 16 vCPUs (AMD EPYC), summing to 60 s.", "r²SCAN+U single point with band energies, 3 runs (12 atoms, 240 k-points, bands at 38 k-points): 20 to 21 s each on 4 vCPUs (AMD EPYC), summing to 62 s.", "Together these used 20 vCPU-minutes."]}}